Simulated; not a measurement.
{"material": "amorphous Al₅₂Si₃₁B₁₇ oxide", "family": "silicate glasses and oxynitrides", "design": {"base": "Al", "second": "Si", "second_percent": 31, "third": "B", "third_percent": 17, "fourth": null, "fourth_percent": 0, "nitrogen": 0}, "nominal_atomic_percent": {"Al": 19.59, "B": 6.4, "O": 62.34, "Si": 11.68}, "method": "One cell of this glass, which learned potentials quenched from the melt and DFT then relaxed. One cell's values scatter about the glass's. Springs kept the hot anions from pairing. So fast a quench leaves more disorder than a real glass has, and the composition may really crystallise or unmix. VASP then calculated the cells in r²SCAN+rVV10 at one k-point, without spin. A cell counts as relaxed if no force is over 0.15 eV/Å. A learned potential proposes how the ions follow a strain or a field, and directions in which it slides are pinned. That can leave one cell's modulus a fifth too high. The moduli are Voigt's averages, an upper bound. Neighbours are counted within 1.32 times the cation's usual distance to its three nearest anions, and their means are over the cations. The mean bond length averages each kind of bond's median. The formation energy is from the elements' crystals and molecules, whose runs had their own cutoff and k-meshes, with no correction. The electrons' responses are plain r²SCAN's. The spectrum is of independent electrons on a finer mesh, with the empty bands raised by HSE06's shift. Tauc's line is fitted where α is 30,000 to 200,000 per cm, and no gap is given where it ends well below the cells' lowest transitions. The index is at 633 nm, from ε∞ in a finite field, with that spectrum's dispersion.", "check_against_measurements": {"summary": "Against measurements on dense films and bulk glasses of oxides and oxynitrides, this method's mean error, and its root-mean-square error in a change, were: density 1% low and 5% (45 cases); Young's modulus 18% low and 21% (29 cases); index 1% high and 3% (34 cases); dielectric constant κ 3% low and 37% (76 cases); Tauc gap 13% low and 23% (31 cases, and 1 with no value). Over amorphous materials of all sorts, they were 1% high and 2% for 50 bond lengths, and 1% high and 13% for 53 coordination numbers. No formation energy or thermal conductivity was compared.", "properties": {"density": {"bar": "met", "least_change_taken_as_resolved": "12%"}, "Young's modulus": {"bar": "missed, with an error in a change of 21% (23% among films), against a bar of 11% and 64% for predicting no change", "least_change_taken_as_resolved": "26%"}, "refractive index": {"bar": "missed, with an error in a change of 4.1% among films, against a bar of 3.5% and 19% for predicting no change", "least_change_taken_as_resolved": "7%"}, "dielectric constant κ": {"bar": "missed, with an error in a change of 37% (45% among films), against a bar of 15% and 90% for predicting no change", "least_change_taken_as_resolved": "45%"}, "Tauc gap": {"bar": "missed, with an error in a change of 23%, against a bar of 9% and 39% for predicting no change", "least_change_taken_as_resolved": "26%"}, "mean bond length": {"bar": "missed, with an error in a change of 2.7% among films, against a bar of 2% and 22% for predicting no change", "least_change_taken_as_resolved": "4%"}, "mean coordination number": {"bar": "missed, with an error in a change of 13% (15% among films), against a bar of 10% and 69% for predicting no change", "least_change_taken_as_resolved": "17%"}}}, "atoms_in_the_cell": {"Al": 20, "B": 6, "O": 63, "Si": 12}, "density_g_per_cm3": 2.628, "youngs_modulus_gpa": 87.662, "mean_coordination": 4.026, "mean_bond_length_angstrom": 1.683, "formation_energy_ev_per_atom": -2.985, "bulk_modulus_gpa": 57.493, "shear_modulus_gpa": 35.181, "failures": [], "structure_from_the_learned_potential": {"cubic_cell_side_angstrom": 10.771, "positions_angstrom": {"Al": [[8.928, 5.789, 5.252], [4.771, 3.18, 4.648], [1.064, 7.113, 5.376], [8.72, 1.445, 7.352], [5.518, 5.297, 8.547], [10.084, 3.642, 3.649], [2.321, 5.089, 8.904], [10.148, 6.646, 2.701], [10.609, 4.048, 6.582], [5.791, 0.85, 1.149], [1.89, 6.903, 2.172], [7.263, 9.791, 4.591], [2.055, 2.226, 4.81], [7.981, 8.755, 1.346], [4.538, 2.799, 9.772], [7.631, 4.201, 10.514], [5.64, 8.752, 7.033], [9.822, 9.958, 2.723], [3.076, 1.288, 1.424], [8.386, 10.7, 10.302]], "B": [[0.335, 5.879, 10.739], [8.694, 1.294, 4.324], [7.739, 2.571, 2.246], [1.731, 3.39, 10.447], [5.014, 0.778, 7.795], [1.397, 2.901, 2.104]], "O": [[4.49, 1.827, 0.41], [9.775, 8.371, 8.002], [3.406, 9.061, 9.951], [5.41, 5.645, 1.188], [6.472, 8.097, 0.785], [3.92, 1.63, 4.599], [6.736, 5.156, 7.379], [5.069, 6.745, 9.628], [6.689, 0.132, 10.656], [8.814, 10.398, 1.346], [10.512, 6.011, 5.999], [8.61, 0.034, 3.802], [3.176, 9.937, 4.284], [8.796, 1.507, 5.61], [8.759, 4.229, 6.076], [5.896, 0.075, 4.459], [10.439, 6.659, 9.871], [5.41, 10.52, 7.224], [1.49, 4.501, 7.382], [2.161, 8.343, 1.346], [7.069, 8.386, 7.926], [3.898, 5.025, 7.718], [2.556, 6.263, 5.691], [2.47, 6.768, 9.193], [4.53, 1.817, 8.307], [0.599, 10.134, 3.404], [5.159, 6.626, 3.561], [5.875, 3.937, 9.701], [3.165, 3.66, 5.475], [2.052, 2.056, 2.974], [6.221, 3.402, 5.493], [0.248, 3.515, 2.222], [7.422, 5.924, 10.383], [7.485, 6.517, 4.826], [3.046, 5.688, 2.286], [6.773, 1.682, 2.306], [0.379, 6.168, 1.315], [8.47, 10.642, 8.144], [9.188, 3.964, 9.76], [2.121, 0.123, 0.599], [9.415, 8.168, 2.334], [2.982, 3.641, 9.698], [5.872, 8.47, 5.341], [2.158, 2.932, 0.962], [0.683, 9.099, 10.04], [8.74, 2.434, 3.399], [0.818, 2.556, 9.848], [4.406, 0.35, 2.307], [10.128, 2.613, 7.721], [1.46, 0.749, 5.482], [9.286, 1.368, 9.923], [7.092, 8.603, 3.221], [7.403, 2.538, 7.674], [0.441, 3.326, 5.018], [1.168, 8.812, 5.635], [8.385, 9.319, 5.866], [4.208, 8.038, 7.611], [4.812, 3.987, 3.145], [9.456, 5.298, 3.586], [7.919, 3.554, 1.368], [0.85, 7.001, 3.603], [1.143, 4.847, 10.292], [8.812, 8.828, 10.329]], "Si": [[1.564, 10.082, 4.731], [4.598, 5.459, 2.572], [10.047, 2.659, 9.418], [6.145, 6.681, 0.195], [7.223, 3.787, 6.677], [10.146, 8.246, 9.579], [4.395, 0.188, 3.966], [6.372, 7.452, 4.185], [2.835, 4.917, 6.441], [2.068, 9.371, 0.124], [8.421, 9.128, 7.456], [3.722, 7.744, 9.082]]}}, "structure_relaxed_by_dft": {"cubic_cell_side_angstrom": 10.72, "positions_angstrom": {"Al": [[8.864, 5.754, 5.228], [4.765, 3.142, 4.596], [1.033, 7.109, 5.376], [8.721, 1.416, 7.399], [5.505, 5.282, 8.477], [10.022, 3.621, 3.626], [2.324, 5.071, 8.845], [10.075, 6.631, 2.687], [10.572, 4.048, 6.537], [5.756, 0.816, 1.135], [1.867, 6.855, 2.202], [7.237, 9.723, 4.563], [2.049, 2.235, 4.786], [7.921, 8.733, 1.312], [4.551, 2.798, 9.73], [7.603, 4.207, 10.507], [5.618, 8.713, 6.993], [9.77, 9.928, 2.682], [3.064, 1.293, 1.432], [8.336, 10.648, 10.19]], "B": [[0.333, 5.834, 10.7], [8.657, 1.269, 4.354], [7.69, 2.542, 2.268], [1.744, 3.384, 10.403], [5.088, 0.798, 7.763], [1.382, 2.889, 2.09]], "O": [[4.473, 1.82, 0.413], [9.759, 8.296, 7.952], [3.409, 9.04, 9.918], [5.239, 5.683, 1.129], [6.381, 8.125, 0.765], [3.898, 1.611, 4.576], [6.746, 5.121, 7.339], [5.071, 6.742, 9.526], [6.641, 0.141, 10.555], [8.78, 10.38, 1.296], [10.445, 5.987, 5.987], [8.573, 0.022, 3.787], [3.15, 9.87, 4.285], [8.781, 1.449, 5.644], [8.726, 4.177, 6.018], [5.879, 0.071, 4.446], [10.381, 6.607, 9.832], [5.483, 10.484, 7.195], [1.5, 4.495, 7.324], [2.192, 8.266, 1.344], [7.04, 8.273, 7.869], [3.903, 5.021, 7.651], [2.539, 6.273, 5.646], [2.464, 6.747, 9.142], [4.565, 1.827, 8.262], [0.588, 10.116, 3.389], [5.089, 6.577, 3.54], [5.878, 3.953, 9.667], [3.168, 3.667, 5.406], [2.042, 2.046, 2.964], [6.196, 3.347, 5.472], [0.201, 3.451, 2.179], [7.409, 5.934, 10.459], [7.415, 6.46, 4.791], [2.95, 5.577, 2.376], [6.735, 1.636, 2.298], [0.368, 6.128, 1.327], [8.419, 10.527, 8.114], [9.167, 3.987, 9.763], [2.093, 0.126, 0.626], [9.351, 8.15, 2.302], [2.989, 3.62, 9.627], [5.825, 8.425, 5.303], [2.183, 2.953, 0.972], [0.687, 9.041, 10.008], [8.672, 2.42, 3.437], [0.819, 2.527, 9.845], [4.382, 0.322, 2.295], [10.109, 2.656, 7.686], [1.457, 0.77, 5.483], [9.202, 1.38, 9.747], [7.037, 8.55, 3.184], [7.381, 2.5, 7.662], [0.454, 3.326, 4.972], [1.121, 8.801, 5.653], [8.362, 9.213, 5.817], [4.15, 8.061, 7.544], [4.85, 3.938, 3.085], [9.401, 5.275, 3.565], [7.868, 3.54, 1.399], [0.806, 7.01, 3.607], [1.159, 4.822, 10.243], [8.758, 8.772, 10.266]], "Si": [[1.537, 10.053, 4.732], [4.529, 5.407, 2.552], [10.017, 2.689, 9.373], [6.079, 6.693, 0.193], [7.21, 3.735, 6.645], [10.105, 8.188, 9.536], [4.373, 0.164, 3.954], [6.31, 7.402, 4.147], [2.837, 4.92, 6.377], [2.07, 9.324, 0.145], [8.393, 9.025, 7.408], [3.705, 7.736, 9.022]]}}, "run_times": ["melt and quench on the learned potential PET-MAD-S 1.6 (with VASP's single points, to correct its pressure), 6 runs (98 to 101 atoms): 6,701 to 7,264 s each on 4 vCPUs (AMD EPYC).", "r²SCAN+rVV10 relaxation in VASP, 6 runs (98 to 101 atoms): 234 to 454 s each on 16 vCPUs (AMD EPYC, Intel Xeon).", "r²SCAN response to a field in VASP, 4 runs (98 to 101 atoms): 705 to 1,541 s each on 16 vCPUs (AMD EPYC).", "r²SCAN+rVV10 force constants in VASP, 4 runs (98 to 101 atoms): 393 to 1,102 s each on 16 vCPUs (AMD EPYC).", "r²SCAN+rVV10 elastic constants in VASP, 6 runs (98 to 101 atoms): 515 to 1,179 s each on 16 vCPUs (AMD EPYC, Intel Xeon).", "HSE06 levels in VASP, 4 runs (98 to 101 atoms): 88 to 120 s each on 16 vCPUs (AMD EPYC, Intel Xeon).", "r²SCAN optical spectrum in VASP, 4 runs (98 to 101 atoms): 367 to 495 s each on 16 vCPUs (AMD EPYC, Intel Xeon)."]}